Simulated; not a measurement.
{"formula": "Au3Bi", "space_group": "Pmmn", "property": "plasma frequency and Fermi velocity", "method": {"name": "r²SCAN", "program": "The DFT code and BoltzTraP2 26.3.1", "known_error": "In our tests on 28 metals, its plasma frequencies missed the measured ones by 13% in the median and were mostly too high, most of all in the magnets Fe and FeSn, at 1.7 and 2.6 times the measured."}, "notes": ["BoltzTraP2 interpolated the bands from 1408 irreducible k-points. The sums over the Fermi surface are at 300 K, without spin–orbit coupling. The plasma frequency is Drude's, unscreened. All electrons are taken to have one mean free path λ, which isn't calculated. Correlations that make electrons heavier are left out."], "structure": {"origin_choice": 2, "cell": {"a": 4.534, "b": 5.971, "c": 6.212}, "sites": [["Au", "2a", 0.25, 0.25, 0.24], ["Au", "4e", 0.25, 0.0056, 0.6463], ["Bi", "2b", 0.25, 0.75, 0.1146]], "relaxed_in": "r²SCAN", "starting_structure": "a calculated one, made by putting other elements into a structure from the Materials Project or the Crystallography Open Database and relaxing it with the learned potential PET-OMat"}, "values": {"plasma_frequency_eV": 5.56, "rms_fermi_velocity_1e5_m_per_s": 8.07, "resistivity_times_mean_free_path_1e-16_ohm_m2": 13.7, "lowest_plasma_frequency_eV": 5.09, "highest_plasma_frequency_eV": 6.14, "resistivity_times_mean_free_path_along_best_axis_1e-16_ohm_m2": 11.4, "resistivity_times_mean_free_path_along_worst_axis_1e-16_ohm_m2": 15.7}, "ground_state": {"method": "r²SCAN", "program": "dft", "energy_above_hull_meV_per_atom": 48, "magnetic_order": "none"}, "notes_on_the_results": {"notes": ["The plasma frequency is 6.14 eV along a, 5.41 along b and 5.09 along c, with a root mean square of 5.56. On their own k-mesh, these sums have 0.38 states per eV and atom at the Fermi level.", "The resistivity times λ is 11.4 × 10⁻¹⁶ Ω m² along a, 14.7 along b and 15.7 along c, with a harmonic mean of 13.7."]}, "run_times": {"this_property": ["r²SCAN single point with band energies (8 atoms, 280 k-points, bands at 90 k-points): 19 s on 4 vCPUs (AMD EPYC).", "r²SCAN single point with band energies, 7 runs (8 atoms, 280 k-points): from 11 s (bands at 216 k-points) to 17 s (bands at 320 k-points) on 16 vCPUs (AMD EPYC), summing to 1.7 min.", "BoltzTraP2, band interpolation and Boltzmann transport, 4 runs (8 atoms): from 10 s (5 bands, 90 irreducible k-points) to 26 s (7 bands, 1,408 irreducible k-points) on 4 vCPUs (AMD EPYC), summing to 65 s.", "Together these used 33 vCPU-minutes."]}}